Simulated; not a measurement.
{"formula": "TaFe2", "space_group": "P6_3/mmc", "property": "relaxed structure and ground state", "method": {"name": "r²SCAN+D3", "program": "dft", "in_general": "The crystal is relaxed with density functional theory in a plane-wave PAW code, using r²SCAN+D3, with spin. That is r²SCAN, a meta-GGA functional, with the D3(BJ) correction for dispersion forces. DFT starts from a learned potential's guess (PET-MAD or PET-OMat) where that lies near the starting structure, and from the starting structure too where the guess goes far. A few collinear magnetic orders are tried wherever a moment survives, and the relaxation keeps the starting symmetry unless such an order lowers it. All this is at 0 K, for perfectly ordered crystals, without zero-point energy, spin–orbit coupling or a Hubbard U. D3 adds an attraction between pairs of atoms, whose strength goes by their elements and their numbers of neighbours. It is used with Becke–Johnson damping and without its three-body term. D4 has one, but its pair terms differ too, since they depend on charges and have other fitted numbers. In the binding between layers, chains or molecules, that difference outweighed the triples in about half of 38 crystals that we compared. For some elements the pairs' strength can change abruptly with the number of neighbours, which put steps of up to 75 meV per atom in the energies of their measured crystals as we scaled the cells. Such steps turned up with Cr, Mn, Fe, Co, Ni, Ge, Mo, Tc, Ru, Pd, In, Sn, W, Re, Tl and Pb, though seldom with some of them.", "caveats": ["In our tests, without D3, r²SCAN made most magnetic metals' net moments too large, a few by over half. A weak moment can be several times too large, and even a large one may not be real.", "r²SCAN puts the magnetic metals Cr, Fe and Co too low in energy beside many of their compounds, so one that has been made can seem unstable, most of all where that element is among its competing phases. In our tests, the formation energies of CoSb, Co₂P, Zr₂Co, HfCo₂, FeGe, FeSi and Cr₃Si lay about 0.1 to 0.2 eV per atom above measured ones, but those of Pt's alloys with Cr or Fe (CrPt₃, FePt, FePt₃ and Fe₃Pt) lay about as far below."]}, "notes": ["r²SCAN puts the magnetic metals Cr, Fe and Co too low in energy beside many of their compounds, so one that has been made can seem unstable, most of all where that element is among its competing phases. In our tests, the formation energies of CoSb, Co₂P, Zr₂Co, HfCo₂, FeGe, FeSi and Cr₃Si lay about 0.1 to 0.2 eV per atom above measured ones, but those of Pt's alloys with Cr or Fe (CrPt₃, FePt, FePt₃ and Fe₃Pt) lay about as far below.", "In our tests, without D3, r²SCAN made most magnetic metals' net moments too large, a few by over half. A weak moment can be several times too large, and even a large one may not be real.", "The dispersion term of r²SCAN+D3 can change abruptly with an atom's number of neighbours. As we scaled measured crystals' cells, this put steps of up to 43 meV per atom in the energies of some with Fe. We didn't check this crystal or its elements' references for such a step. One could make its cell and energy wrong."], "structure": {"cell": {"a": 4.841, "c": 7.872}, "sites": [["Ta", "4f", "1/3", "2/3", 0.058], ["Fe", "2a", 0, 0, 0], ["Fe", "6h", 0.8307, 0.6614, 0.25]], "relaxed_in": "r²SCAN+D3", "starting_structure": "a calculated one from the Materials Project", "before_relaxation": {"space_group": "P6_3/mmc", "cell": {"a": 4.865, "c": 7.906}, "sites": [["Ta", "4f", "1/3", "2/3", 0.0577], ["Fe", "2a", 0, 0, 0], ["Fe", "6h", 0.8307, 0.6614, 0.25]]}}, "values": {"volume_Å3_per_atom": 13.32, "density_g_per_cm3": 12.16, "formation_energy_eV_per_atom": -0.088, "band_gap_eV": 0.0, "magnetic_order": "ferromagnetic", "net_spin_moment_μB_per_formula_unit": 4.25, "largest_atomic_spin_moment_μB": 2.51}, "notes_on_the_results": {"notes": ["Relaxed TaFe₂: space group P6_3/mmc, 12 atoms in the primitive cell, 13.32 Å³ per atom, 12.16 g/cm³", "Neighbours: Ta has 12 Fe (3 at 2.79, 3 at 2.83 and 6 at 2.85 Å) and 4 Ta (3 at 2.94 and 1 at 3.02 Å). Fe1 has 6 Fe at 2.43 Å and 6 Ta at 2.83 Å [icosahedron]. Fe2 has 6 Fe (2 at 2.38, 2 at 2.43 and 2 at 2.46 Å) and 6 Ta (2 at 2.79 and 4 at 2.85 Å) [icosahedron].", "Formation energy: −0.088 eV per atom, from bcc Ta (space group Im-3m) and ferromagnetic bcc Fe (space group Im-3m).", "Magnetism: ferromagnetic, with a net moment of 4.25 μB per formula unit (μ₀M = 1.240 T). The moments within atomic spheres, whose radii are about 0.4 of each atom's shortest bond and so grow with it, are Ta −0.26, Fe1 2.51, Fe2 2.41 μB. The opposed moments on Ta are too small to count in the order's name, and over 0.5 μB they would make it ferrimagnetic.", "This is the lowest state found from ten collinear starts. On the structure relaxed from parallel spins, rougher runs with fewer k-points give the states these energies in meV per Fe, by the share of pairs that are opposed: parallel, 0; none of Fe2–Fe2 at 2.38 Å and half of Fe1–Fe2 at 2.43 Å, +46; 2/3 of Fe2–Fe2 at 2.38 Å and none of Fe1–Fe2 at 2.43 Å, +48. With each relaxed and with the full k-points, the best other state lies 38 meV per Fe higher. The list leaves out further states, from +63 up.", "Band gap (r²SCAN+D3): none, so it is a metal. The density of states at the Fermi level, averaged over about 0.1 eV, is 0.88 per eV per atom. Its spin polarisation is 32%, in favour of the majority spin."]}, "run_times": {"this_calculation": ["r²SCAN+D3 single point, 5 runs (12 atoms): from 6 s (75 k-points, spin-polarised) to 22 s (320 k-points, spin-polarised, light settings) on 4 vCPUs (AMD EPYC), summing to 58 s.", "r²SCAN+D3 single point, 8 runs (spin-polarised): from 8 s (12 atoms, 320 k-points, light settings) to 61 s (24 atoms, 160 k-points, light settings) on 16 vCPUs, summing to 3.3 min.", "r²SCAN+D3 relaxation, 3 runs (spin-polarised): from 18 s (12 atoms, 320 k-points, 7 steps) to 52 s (24 atoms, 128 k-points, 7 steps) on 16 vCPUs, summing to 89 s.", "r²SCAN+D3 single point with band energies (12 atoms, 700 k-points, bands at 138 k-points, spin-polarised): 23 s on 16 vCPUs (AMD EPYC).", "s-dftd3, D3 dispersion energies at several volumes (12 atoms): 1 s on 4 vCPUs (Intel Xeon).", "Together these used 87 vCPU-minutes."]}}